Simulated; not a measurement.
{"material": "A free film of θ (C2/m) Al2O3 with (-201) faces, 4 layers of cations thick, at its crystal's own lattice, bare", "series": ["A free film of θ (C2/m) Al2O3 with (-201) faces, at its crystal's own lattice, bare. What changes is the thickness."], "method": "Plane-wave PAW DFT in VASP 6.6.1, with static nuclei and a 600 eV cutoff, on a neutral periodic film of Al8O12 with 14 Å of vacuum and a dipole correction. It was cut from the crystal's r²SCAN+rVV10 structure (indexed on a cell of 11.771, 2.904 and 5.610 Å at 90.0°, 104.0° and 90.0°), with a face of 2.904 × 7.225 Å at 78.4°. Energies are on a 5×1 k-mesh that is shifted off Γ. Levels are on a 4×2 one with Γ, which can miss a band's edge, and so are HSE06's energies, as differences from r²SCAN+rVV10's. One-shot HSE06 is HSE06's energy and levels on r²SCAN+rVV10's orbitals, without self-consistency. There is no vibrational energy, substrate or electrode. The learned potential PET-MAD, with an electrostatic term of ours, relaxed 154 arrangements of a face on 1 cut between the layers of cations, with the inside held, and then 16 whole films. With its steps, r²SCAN+rVV10 relaxed 2 structures, and this is the lowest that keeps the phase. The others ended +0.00 eV from it. One that only DFT keeps may have little or no barrier against leaving its phase. No larger cell was searched, and no other phase unless the film fell into it. Every atom was free, with no symmetry. The other functionals' values are single points on that structure and on its crystal's. By our own marks, a film keeps its phase if at most a twentieth of its middle layers' bonds break, as few are new, and as vectors they lie within 0.35 Å of the crystal's on average. A bond that moves by over 1.2 Å counts as broken.", "known_errors": ["r²SCAN+rVV10's bare surface energies, as means over Wulff shapes, against 17 measured on oxides, nearly all by calorimetry on powders: 28% off on average (our mark is 25%), and 7 are too large in size; the changes between them are 79% off (mark 50%), and 37 of 49 go the right way. This missed our marks. The measurements disagree too: monoclinic ZrO2 has 3.45 J/m² by its heat of solution (Radha et al., 2009), and 1.93 by that of adsorbing water (Drazin and Castro, 2015).", "r²SCAN+rVV10's shifts of the outer atoms, against 18 from diffraction on TiO2, Al2O3, MgO and ZnO: 64% off on average (our mark is 40%), and 12 are too large in size; 16 of 18 have the right sign. This missed our marks.", "The crystals' ionisation energies in HSE06, one-shot or self-consistent, against 9 from photoemission on oxides and GaN: 7% off on average (our mark is 10%), and 3 are too large in size; the changes between them are 71% off (mark 50%), and 24 of 27 go the right way. This missed our marks.", "A search with twice the effort, from another seed, found a lower form, by over 0.02 J/m², in 0 of 40 bare films that keep their phase. The largest gain was 0.00 J/m², or 0% of their mean surface energy.", "The records give the forms so found, but a film with no such start may have missed as much.", "In PBEsol, Quantum ESPRESSO's energies for each area differ from VASP's by 1.1% on average, in 82 of our bare films.", "On average over the 27 of our bare Al2O3 films that had both, one-shot HSE06 differs from self-consistent HSE06 by 0.2% in the energy for each area, +0.06 eV (+0.8%) in the ionisation energy and -0.01 eV (-0.2%) in the gap."], "thickness_at_the_crystal's_density_nm": 0.91, "r²SCAN+rVV10_phase": "Of the 26 bonds that its middle has as cut, it has broken 0, and it has made 2 new. As vectors they lie 0.28 Å from the crystal's. The coordination there is 4.6. That fails our marks, as its faces' rearrangement reaches its middle. But we count it as keeping its phase, since each half lies within 0.2 Å of a face of our film of 6 layers, which passes them, and their surface energies agree within 0.05 J/m² in r²SCAN+rVV10.", "energies": {"about": "The film's energy over that of its crystal, for the area of its two faces, so it's their mean.", "surface_energy_J_per_m2": {"r²SCAN+rVV10": 1.67, "r²SCAN": 1.463, "PBEsol": 1.331, "LDA": 1.49, "one-shot HSE06": 1.294, "HSE06": 1.291, "spread_as_percent_of_the_main_value": 23}, "the_compound's_usual_phase": "α (corundum, R-3c)", "the_film's_energy_over_that_phase's_crystal_meV_per_cation": {"r²SCAN+rVV10": 612.3, "r²SCAN": 523.9, "PBEsol": 521.5, "LDA": 605.7, "one-shot HSE06": 460.2, "HSE06": 458.8}, "its_own_crystal's_part_of_that_meV_per_cation": {"r²SCAN+rVV10": 76.9, "r²SCAN": 54.6, "PBEsol": 94.7, "LDA": 127.8, "one-shot HSE06": 45.1, "HSE06": 44.9}}, "r²SCAN+rVV10_stress": {"about": "The film's stress beyond its crystal's, as the mean of its two faces. It's positive where a face would shrink, and x is along the cell's first axis.", "surface_stress_N_per_m": {"xx": -4.34, "yy": -1.96, "xy": 0.0}}, "levels_eV": {"the_top's_vacuum_over_the_bottom's": {"r²SCAN+rVV10": 0.0, "r²SCAN": 0.0, "PBEsol": 0.0, "LDA": 0.0, "HSE06": 0.0}, "about_the_edges": "Against the vacuum beside each face. The film's own edges are its last filled and first empty levels, wherever in the film they lie. The crystal's edges are those of the bulk, placed by the mean potential at the middle layers' cations, so they leave out surface states and confinement.", "the_film's_own_edges": {"r²SCAN+rVV10": {"top": {"ionisation_energy": 7.93, "electron_affinity": 2.99}, "bottom": {"ionisation_energy": 7.93, "electron_affinity": 2.99}, "gap": 4.94}, "one-shot HSE06": {"top": {"ionisation_energy": 8.82, "electron_affinity": 2.76}, "bottom": {"ionisation_energy": 8.82, "electron_affinity": 2.76}, "gap": 6.06}, "HSE06": {"top": {"ionisation_energy": 8.78, "electron_affinity": 2.69}, "bottom": {"ionisation_energy": 8.78, "electron_affinity": 2.69}, "gap": 6.1}}, "the_crystal's_edges": {"r²SCAN+rVV10": {"top": {"ionisation_energy": 7.88, "electron_affinity": 2.32}, "bottom": {"ionisation_energy": 7.88, "electron_affinity": 2.32}, "gap": 5.56}, "one-shot HSE06": {"top": {"ionisation_energy": 8.73, "electron_affinity": 2.16}, "bottom": {"ionisation_energy": 8.73, "electron_affinity": 2.16}, "gap": 6.57}, "HSE06": {"top": {"ionisation_energy": 8.68, "electron_affinity": 2.07}, "bottom": {"ionisation_energy": 8.68, "electron_affinity": 2.07}, "gap": 6.61}}}, "r²SCAN+rVV10_structure": {"about": "Coordinations are Hoppe's effective ones, with their weighted bond lengths. An anion's charge is Bader's, with its hydrogens'. A face's anions are those down to 1.2 Å under its outer layer of cations.", "space_group_within_0.05_A": "C2/m", "its_cut_leaves_two_like_faces": true, "the_crystal": {"coordination": 4.9, "bond_A": 1.85, "bader_charge_e": 2.5, "anions": ["4 O on 3 cations at 1.81 Å, -1.66 e", "2 O on 4 cations at 1.93 Å, -1.68 e"]}, "layers_of_cations_from_the_top": {"coordination": [4.5, 4.6, 4.6, 4.5], "bond_A": [1.831, 1.826, 1.826, 1.831], "bader_charge_e": [2.49, 2.5, 2.5, 2.49]}, "each_face's_anions_and_any_foreign_ones_inside": {"top": ["3 O on 3 cations at 1.80 Å, -1.64 e"], "bottom": ["3 O on 3 cations at 1.80 Å, -1.64 e"]}, "cell_A": [[2.904, 0.0, 0.0], [1.452, 7.078, 0.0], [0.0, 0.0, 21.8]], "fractional_positions": {"O": "0.9713 0.0556 0.6786; 0.6326 0.7329 0.6486; 0.2983 0.4017 0.6434; 0.4906 0.0170 0.5799; 0.1688 0.6605 0.5555; 0.8388 0.3207 0.5478; 0.7349 0.5279 0.4522; 0.4049 0.1880 0.4445; 0.0831 0.8315 0.4201; 0.2755 0.4468 0.3566; 0.9411 0.1156 0.3514; 0.6024 0.7929 0.3214", "Al": "0.4182 0.1619 0.6555; 0.0730 0.8522 0.6191; 0.7407 0.5169 0.6062; 0.3974 0.2034 0.5247; 0.1763 0.6452 0.4753; 0.8331 0.3316 0.3939; 0.5008 0.9963 0.3809; 0.1556 0.6866 0.3445"}}, "run_times": ["a crystal's r²SCAN+rVV10 relaxation in VASP, with steps from PET-MAD (10 atoms): 394 s on 16 vCPUs (Intel Xeon).", "a search of the faces with the learned potential PET-MAD, 2 runs (20 atoms): 137 to 153 s each on 16 vCPUs (Intel Xeon).", "a film's r²SCAN+rVV10 relaxation in VASP, with steps from PET-MAD, 2 runs (20 atoms): 411 to 1,759 s each on 8 vCPUs (AMD EPYC).", "a film's single points in VASP, in r²SCAN+rVV10, r²SCAN, PBEsol and the LDA, with Bader's charges by critic2 (20 atoms): 276 s on 8 vCPUs (AMD EPYC).", "a film's one-shot HSE06 single point in VASP, after one in r²SCAN+rVV10 (20 atoms): 151 s on 16 vCPUs (AMD EPYC).", "a film's HSE06 single point in VASP, after one in r²SCAN+rVV10 (20 atoms): 546 s on 16 vCPUs (AMD EPYC).", "a crystal's single points in VASP, in r²SCAN+rVV10, r²SCAN, PBEsol and the LDA, with Bader's charges by critic2, 2 runs (10 atoms): 135 to 185 s each on 8 vCPUs (AMD EPYC).", "a crystal's one-shot HSE06 single point in VASP, after one in r²SCAN+rVV10, 3 runs (10 atoms): 79 to 212 s each on 8 vCPUs (AMD EPYC).", "a crystal's HSE06 single point in VASP, after one in r²SCAN+rVV10 (10 atoms): 370 s on 16 vCPUs (AMD EPYC).", "a crystal's single points in VASP, in r²SCAN+rVV10, r²SCAN, PBEsol and the LDA, with Bader's charges by critic2 (10 atoms): 132 s on 16 vCPUs (AMD EPYC).", "a crystal's HSE06 single point in VASP, after one in r²SCAN+rVV10, 2 runs (10 atoms): 512 to 780 s each on 32 vCPUs (AMD EPYC).", "a crystal's r²SCAN+rVV10 relaxation in VASP, with steps from PET-MAD (10 atoms): 409 s on 8 vCPUs (AMD EPYC)."]}